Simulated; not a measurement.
{"formula": "Ca2GeO4", "space_group": "Pnma", "property": "core-level shift in X-ray photoemission", "of": {"line": "Ge 3d", "reference": "germanium, in space group 227"}, "method": {"name": "r²SCAN without spin–orbit coupling, with a core electron taken out of one atom in a supercell of 56 atoms, and the valence electrons relaxed (ΔSCF). Our own script subtracts the reference crystal's result", "program": "VASP 6.6.1, with our DFT code and pydefect 0.10.1 for a charged supercell's images", "known_error": "In our tests on 16 lines of oxides with a gap, 11 shifts were 0.4 to 1.5 eV above the measured ones, by 1.1 on average, and the others, which were Ti's and those of the narrow-gap Bi₂O₂Se, were up to 0.8 below them."}, "notes": ["The hole leaves the supercell charged. The screening part includes a correction of +0.71 eV for its periodic images, with the electrons' permittivity of 2.9 to 3.1 that our DFT code gives in r²SCAN.", "Where Ge is bonded to oxygen or fluorine, as here, its line is less sure than usual. In our tests on oxides, a second code's shifts differed from VASP's by 0.3 to 0.5 eV.", "Counted from the valence band's top, as the known error's measurements of such crystals are too, a shift tells as much of that top as of the atom's charge. Counted from the Fermi level, as most spectra are, the line would lie higher by up to that top's real distance from the conduction band. The top is r²SCAN's, whose error differs between kinds of state, so a small shift between two crystals with unlike tops may be the functional's.", "The reference is counted from its valence band's top, so the shift is higher than it would be from its Fermi level, by up to its gap. The reference's hole is corrected for its periodic images, and that is subtracted with it.", "A positive shift is a higher binding energy than the reference's. The initial-state part is from the level's depth in the ground state, and the screening part is positive where the hole is screened less well than in the reference. Satellites, vibrations and surfaces are left out.", "The level's depth is from the crystal's own cell, and the screening part from two runs of the supercell with the same settings, with the hole and without. There the hole's atom is a species of its own, and the others may have softer PAW files.", "The reference was calculated at its measured structure.", "The remaining notes are on the crystal's structure and ground state.", "The gap in r²SCAN is typically 20 to 30% too narrow, by our tests."], "caution": "The crystal's structure or ground state is in some doubt; see the notes after the results.", "values": {"binding_energy_from_the_valence_band_top_eV": 28.02, "binding_energy_shift_eV": -1.34, "initial_state_part_eV": -2.67, "screening_part_eV": 1.34, "counted_from": "the valence band's top", "reference_counted_from": "the valence band's top"}, "structure": {"cell": {"a": 11.388, "b": 6.778, "c": 5.238}, "sites": [["Ca", "4a", 0, 0, 0], ["Ca", "4c", 0.2204, 0.25, 0.4922], ["Ge", "4c", 0.4039, 0.25, 0.9303], ["O", "4c", 0.0461, 0.25, 0.7124], ["O", "4c", 0.4072, 0.25, 0.2634], ["O", "8d", 0.1637, 0.5438, 0.2837]], "relaxed_in": "r²SCAN", "starting_structure": "a measured one from the Crystallography Open Database"}, "ground_state": {"method": "r²SCAN", "program": "our DFT code", "energy_above_hull_meV_per_atom": 0, "magnetic_order": "none"}, "notes_on_the_results": {"notes": ["The remaining notes are on the crystal's structure and ground state.", "Learned potentials relaxed some other structures of this formula and put them higher, and DFT didn't calculate them, so one may still be lower."]}, "run_times": {"this_property": ["Our DFT code, r²SCAN DFPT permittivity and Born charges with their ground state (28 atoms, 24 k-points, further k-points of its own for the field's response): 15 s on 16 vCPUs (AMD EPYC).", "Our DFT code, r²SCAN DFPT permittivity and Born charges with their ground state (2 atoms, 9×9×9 k-mesh, further k-points of its own for the field's response): 6 s on 4 vCPUs (AMD EPYC).", "pydefect, image-charge correction, 2 runs: 1 to 3 s each on 4 vCPUs.", "Its runs, timed or not, include those on its reference."]}}